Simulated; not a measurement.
{"formula": "Cs4PbCl6", "space_group": "R-3c", "property": "band gap under pressure", "method": {"name": "r²SCAN+rVV10, from cells of slightly less and more volume with the shape and atoms relaxed, at 0 K", "program": "dft", "known_error": "In our tests of r²SCAN on nine mostly stiff crystals without moments, the gap's dE/d ln V was on average 1.0 eV from the measured one and its dE/dP 7 meV per GPa, though a soft crystal's error per GPa can be many times that."}, "notes": ["The slopes leave out spin–orbit coupling, which can change them.", "The remaining notes are on the crystal's structure and ground state.", "Without spin–orbit coupling, the gap in r²SCAN+rVV10 of a halide of Tl or Pb is typically about 10% too narrow.", "With spin–orbit coupling a gap in r²SCAN+rVV10 is usually too narrow, so it needn't be nearer the real one than the gap without."], "caution": "Some of these results are doubtful; see the notes after them.", "values": {"gap_slope_with_pressure_meV_per_GPa": -64.3, "gap_slope_with_log_volume_eV": 1.05, "least_direct_gap_slope_with_log_volume_eV": 0.96, "hydrostatic_bulk_modulus_GPa": 16.3}, "measured": ["The measured bulk modulus is 13.2 ± 0.6 GPa, at room temperature, by x-ray diffraction under pressure, on a single crystal (Stojkovski and Szafrański, Inorganic Chemistry, 2024).", "A bulk modulus that is fitted to volumes under pressure depends on how fast the fit lets it rise with pressure, and can be off by several per cent. At room temperature it also tends to lie below its value at 0 K.", "Measured: bulk modulus 13.2 GPa (trigonal phase I, single crystal, 300 K, high-pressure single-crystal X-ray diffraction)."], "structure": {"cell": {"a": 13.037, "c": 16.576}, "sites": [["Cs", "6a", 0, 0, 0.25], ["Cs", "18e", 0.3738, 0, 0.25], ["Pb", "6b", 0, 0, 0], ["Cl", "36f", 0.0278, 0.1928, 0.3986]], "relaxed_in": "r²SCAN+rVV10", "starting_structure": "a calculated one from the Materials Project"}, "ground_state": {"method": "r²SCAN+rVV10", "program": "dft", "energy_above_hull_meV_per_atom": 0, "band_gap_eV": 4.55, "band_gap_with_spin_orbit_eV": 3.88, "magnetic_order": "none"}, "notes_on_the_results": {"notes": ["With 2% less and more volume (steps of 0.02 in ln V), and the shape and atoms relaxed, the pressure changes by +0.34 and −0.31 GPa, which is a bulk modulus of 16.3 GPa. Each 1% of volume changes a by 0.39% and c by 0.22%.", "The r²SCAN+rVV10 gap changes by −21 meV when squeezed and by +21 meV when stretched, so dE/d ln V is 1.05 eV and dE/dP is −64.3 meV per GPa.", "The least direct gap changes by −19 meV when squeezed and by +19 meV when stretched, so its dE/d ln V is 0.96 eV and its dE/dP is −58.7 meV per GPa.", "A slope of under 1 eV in the volume is within the method's error, so even its sign is unsure."]}, "run_times": {"this_property": ["r²SCAN+rVV10 relaxation in a fixed cell, 5 runs (22 atoms, 54 k-points): from 13 s (1 step) to 22 s (3 steps) on 16 vCPUs (AMD EPYC), summing to 92 s.", "r²SCAN+rVV10 single point with band energies, 3 runs (22 atoms, 3×3×3 k-mesh): from 8 s (bands at 9 k-points) to 16 s (bands at 23 k-points) on 16 vCPUs (AMD EPYC), summing to 36 s.", "Together these used 34 vCPU-minutes."]}}